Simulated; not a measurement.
{"formula": "GaAl3P4", "space_group": "P-43m", "property": "a dopant's or impurity's charge states, levels and formation energy", "of": {"defect": "Ge on Al's site"}, "series": ["Guests on Al's site in GaAl3P4 (P-43m)", "Ge on Al's site in different crystals"], "results": {"r²SCAN": {"method": {"name": "r²SCAN supercell at one k-point, searched from several starting structures in PBEsol, corrected for its size, and set against HSE06's band edges, with the energies of the states that are stable or nearly so from a larger supercell of 96 atoms", "program": "VASP 6.6.1 for the supercells and the alignment of the band edges, and our DFT code for the host's permittivities, gap in HSE06 and competing phases, with our own scripts for the search, the relaxations and the size correction", "known_error": "As it's run here, 16 levels of single donors were 0.12 eV from measured ones on average, or 39% of their mean depth. It gave no value for 4 more, which may be the harder ones. The tests of the method as it's run here weren't blind: the calculation, and our rules for which values count, were refined after results on those cases had been seen, though nothing was fitted to them. With earlier builds and no larger supercell, a blind test missed our pass mark on 20 donors, whose depths were 0.15 eV from measured ones on average (75% of the mean depth). Formation energies were checked only for 8 interstitial 3d metals in Si, and were 0.43 eV (16%) from measured ones on average, and mostly too low.", "formation_energies": "They are VASP's, all lowered by 0.01 eV, which is our DFT code's difference from it on single points at a charge of +1, each with its own elements. That is because VASP's PAW files here are lighter."}, "values": {"host_band_gap_in_HSE06_eV": 2.31, "stable_charges": [1, 0], "transition_levels": [{"charges": "+1/0", "rests_on": "a hydrogen-like model with r²SCAN's band mass", "above_valence_band_eV": 2.16, "below_conduction_band_eV": 0.15, "kind": "shallow donor"}], "formation_energy_with_fermi_level_at_valence_band_top_eV": {"+1": -1.17, "0": 0.99}, "formation_energy_with_fermi_level_in_mid_gap_eV": -0.01, "growth_for_these_energies": {"favours_the_defect": "most", "chemical_potentials_from_elements_at_0_K_eV": {"Ge": 0.0, "Al": -1.45}, "in_equilibrium_with": ["solid GeP from the Materials Project", "solid AlP from the Materials Project"]}}, "bader_charges": {"method": "Bader's partition of r²SCAN's density in our DFT code, on VASP's structures and spins, in units of e. They are usually much smaller than formal charges.", "by_the_cell's_charge": {"+1": {"guest": 0.79, "atom_that_it_replaces": 2.21, "nearest_neighbours": [{"element": "P", "count": 4, "mean_charge": -1.4, "in_the_perfect_crystal": -1.89}]}}}, "second_code": {"method": "Our DFT code repeated the stable states in r²SCAN as single points on VASP's structures and spins, with its own PAW files and its own energies of the elements. It then searched each for a lower electronic state, with the spin free and the atoms held. The structures, the band edges, any change in a larger supercell and any hydrogen-like estimate are taken from the first calculation, so those aren't checked.", "formation_energy_from_the_elements_in_mid_gap": {"VASP_eV": 1.44, "dft_eV": 1.43, "difference_as_percent": -0.6}, "search_by_charge": {"+1": "It found no state more than 0.05 eV lower."}}}, "HSE06": {"method": {"name": "HSE06 supercell at one k-point, with the atoms relaxed from where r²SCAN left them after a search in PBEsol, and corrected for its size, with r²SCAN's changes of energy in a larger supercell of 96 atoms", "program": "Our DFT code, after the semilocal runs in VASP 6.6.1, with our own scripts for the search, the relaxations and the size correction", "known_error": "As it's run here, 19 levels of single donors were 0.10 eV from measured ones on average, or 32% of their mean depth. It gave no value for 1 more, which may be the harder ones. The tests of the method as it's run here weren't blind: the calculation, and our rules for which values count, were refined after results on those cases had been seen, though nothing was fitted to them. With an earlier build of VASP, no larger supercell and the atoms held, a blind test missed our pass mark on 20 donors, whose depths were 0.13 eV from measured ones on average (59% of the mean depth)."}, "values": {"host_band_gap_eV": 2.31, "stable_charges": [1, 0], "transition_levels": [{"charges": "+1/0", "rests_on": "a hydrogen-like model with r²SCAN's band mass", "above_valence_band_eV": 2.16, "below_conduction_band_eV": 0.15, "kind": "shallow donor"}]}}, "DD-RSH-CAM": {"method": {"name": "DD-RSH-CAM supercell at one k-point, with the atoms relaxed from where r²SCAN left them after a search in PBEsol, and corrected for its size, with r²SCAN's changes of energy in a larger supercell of 96 atoms", "program": "Our DFT code, after the semilocal runs in VASP 6.6.1, with our own scripts for the search, the relaxations and the size correction", "known_error": "As it's run here, 20 levels of single donors were 0.15 eV from measured ones on average, or 50% of their mean depth, and mostly too deep. The tests of the method as it's run here weren't blind: the calculation, and our rules for which values count, were refined after results on those cases had been seen, though nothing was fitted to them. With an earlier build of VASP, no larger supercell and the atoms held, a blind test missed our pass mark on 17 donors, whose depths were 0.19 eV from measured ones on average (79% of the mean depth)."}, "values": {"host_band_gap_eV": 2.46, "stable_charges": [1, 0], "transition_levels": [{"charges": "+1/0", "rests_on": "a hydrogen-like model with r²SCAN's band mass", "above_valence_band_eV": 2.31, "below_conduction_band_eV": 0.15, "kind": "shallow donor"}]}}}, "agreement": "The functionals r²SCAN, HSE06 and DD-RSH-CAM agree that this defect can turn positive (a donor level), and that it is stable at a charge of +1 and 0. A level counts here however deep it is, and needn't dope the crystal. The one level that can be compared is (+1/0): r²SCAN, HSE06 and DD-RSH-CAM make it shallow by the same hydrogen-like model, and differ by under 1% of the gap. These results aren't independent: the hybrids start from r²SCAN's structures and spins, or from each other's, and try no other charge, and r²SCAN takes HSE06's band edges.", "formation_energy_from_the_elements_in_mid_gap": {"about": "The guest comes from its element at 0 K, and any atom that it replaces returns to its own, so no compound limits their chemical potentials. The Fermi level is in the middle of HSE06's gap, and each method has its own lowest charge there. The elements have r²SCAN's structures and magnetic orders in each method, but for weak moments and moves worth under 0.05 eV, and any change that r²SCAN found in a larger supercell is added in each. Unless it's noted otherwise, the r²SCAN and rev-vdW-DF2 values are VASP's, shifted by our DFT code's difference from it on single points in r²SCAN. The HSE06 value comes from the same code and supercells as its levels, with no dispersion forces. The rev-vdW-DF2 value comes from single points in VASP on r²SCAN's structures and spins, at each charge within 0.5 eV of the lowest in r²SCAN. HSE06's and rev-vdW-DF2's formation energies haven't been checked against measurements.", "r²SCAN": {"program": "VASP, shifted towards our DFT code", "charge": 1, "energy_eV": 1.43}, "HSE06": {"program": "our DFT code", "charge": 1, "energy_eV": 1.4, "by_charge_with_fermi_level_at_valence_band_top_eV": {"+1": 0.25}}, "rev-vdW-DF2": {"program": "VASP, shifted towards our DFT code", "charge": 1, "energy_eV": 1.35}, "agreement": {"on_the_sign": "they agree", "spread_eV": 0.08, "spread_as_percent_of_the_mean_size": 6}}, "explaining_quantities": {"about": "These are for the first supercell, and the charges that came out stable, except those whose energy is only an estimate. Each functional relaxes from the last one's structure, and stops once it's predicted to gain under 8 meV more (16 in r²SCAN, after its first step), so distances may be a few hundredths of an Å off its own minimum, or still the last one's. One k-point can split bonds that should be equal, by as much as 6% for a soft centre in a narrow gap, and so a splitting of that size doesn't show a real distortion. A guest's move off its site may be false too. Orbitals are Kohn–Sham ones at the supercell's one k-point, which misses the band edges, and count from that functional's own valence-band top with no correction for the cell's charge, so they aren't transition levels. The nearest atoms needn't all be bonded.", "host_band_edges_on_r²SCAN's_structure_with_the_mean_potentials_aligned": {"r²SCAN": {"valence_band_top_eV": 0.0, "conduction_band_bottom_eV": 1.94}, "HSE06": {"valence_band_top_eV": -0.29, "conduction_band_bottom_eV": 2.02}}, "host_static_permittivity_in_r²SCAN_principal_values": [10.0, 10.0, 10.0], "r²SCAN": {"moments_and_shares": "within VASP's atomic spheres", "nearest_atoms_of_the_replaced_atom_Å": {"P": [2.37, 2.37, 2.37, 2.37]}, "by_charge": {"+1": {"no_atom_moved_in_this_functional": true, "nearest_atoms_Å": {"P": [2.36, 2.36, 2.36, 2.36]}, "guest_off_its_site_Å": 0.0, "largest_move_of_a_host_atom_Å": 0.04, "the_cell's_moment_μB": 0, "highest_filled_orbital": {"eV": -0.56, "percent_on_the_guest": 1}, "lowest_empty_orbital": {"eV": 2.07, "percent_on_the_guest": 25}}}}, "HSE06": {"moments_and_shares": "Hirshfeld's and Voronoi's, in our DFT code", "nearest_atoms_of_the_replaced_atom_Å": {"P": [2.37, 2.37, 2.37, 2.37]}, "by_charge": {"+1": {"nearest_atoms_Å": {"P": [2.35, 2.35, 2.35, 2.35]}, "guest_off_its_site_Å": 0.01, "largest_move_of_a_host_atom_Å": 0.03, "the_cell's_moment_μB": 0, "highest_filled_orbital": {"eV": -0.6, "percent_on_the_guest": 0}, "lowest_empty_orbital": {"eV": 2.53, "percent_on_the_guest": 7}}}}, "DD-RSH-CAM": {"moments_and_shares": "Hirshfeld's and Voronoi's, in our DFT code", "nearest_atoms_of_the_replaced_atom_Å": {"P": [2.37, 2.37, 2.37, 2.37]}, "by_charge": {"+1": {"no_atom_moved_in_this_functional": true, "nearest_atoms_Å": {"P": [2.36, 2.36, 2.36, 2.36]}, "guest_off_its_site_Å": 0.0, "largest_move_of_a_host_atom_Å": 0.04, "the_cell's_moment_μB": 0, "highest_filled_orbital": {"eV": -0.6, "percent_on_the_guest": 0}, "lowest_empty_orbital": {"eV": 2.71, "percent_on_the_guest": 7}}}}}, "structure": {"host": {"relaxed_in": "r²SCAN", "relaxed_by": "our DFT code", "cell": {"a": 5.473}, "sites": [["Ga", "1a", 0, 0, 0], ["Al", "3c", 0, 0.5, 0.5], ["P", "4e", 0.2502, 0.2502, 0.2502]], "starting_structure": "an ordered model of a disordered alloy, made by putting other elements into a structure from the Materials Project or the Crystallography Open Database and relaxing it with the learned potential PET-OMat"}, "defect_in_r²SCAN": {"supercell_vectors_Å": [[-5.473, -5.473, 5.473], [-5.473, 5.473, 5.473], [-5.473, 0.0, -10.945]], "the_16_nearest_atoms_from_the_guest_by_charge_Å": {"+1": [["P", 1.36, 1.36, 1.36], ["P", -1.36, 1.36, -1.36], ["P", -1.37, -1.36, 1.37], ["P", 1.37, -1.36, -1.37], ["Ga", 0.03, -2.73, 2.74], ["Al", 2.74, -2.73, 0.03], ["Ga", -0.03, -2.74, -2.74], ["Al", -2.74, -2.73, -0.03], ["Al", 2.75, 2.74, -0.02], ["Al", 2.75, -0.03, 2.74], ["Ga", 0.02, 2.74, -2.75], ["Al", -2.75, -0.03, -2.74], ["Al", -2.75, 2.74, 0.02], ["Al", 2.74, 0.03, -2.75], ["Ga", -0.02, 2.74, 2.75], ["Al", -2.74, 0.03, 2.75]]}}}, "notes": {"on all the methods": ["Charges from +1 to −3 were calculated, in a supercell of 48 atoms whose images lie 9.5 Å apart. There, at one mean-value k-point, away from Γ, VASP relaxed 38 defect structures with PBEsol, and then, with r²SCAN, the best at each charge that the defect held. A relaxation stops, often at its first step in the second functional, once it is predicted to gain under 4 meV more in the first or 8 meV in the second (16 after its first step), and that gain is counted. One that runs out of steps may have up to 50 meV left. The size correction (after Kumagai and Oba) uses a static permittivity of 10.0. Of the structures in PBEsol, 20 began from random distortions, at charges of +1, 0 and −1. Where PBEsol left other forms near the best there, the lowest few were relaxed in r²SCAN too. That stage found no clearly lower state that is counted.", "Only the nearest neighbours are listed, so longer bonds may be left out.", "Every value leaves out spin–orbit coupling, which in r²SCAN narrows the host's gap by 0.02 eV (1%).", "The host was relaxed with its symmetry kept. On a coarser k-mesh that both codes took, VASP's gap with the supercell's PAW files differs from our DFT code's in HSE06 by +0.003 eV (+0.1%), and in DD-RSH-CAM by +0.009 eV (+0.4%).", "DD-RSH-CAM's share of exact exchange comes from the electronic permittivity in r²SCAN, and wasn't made self-consistent. Fitted to the screening in the random-phase approximation on r²SCAN's bands, its inverse range is 1.24 Å⁻¹.", "The search can still miss a lower structure. In 91 settled defects of a random sample, twelve further random starting structures at each charge that they held lowered the least energy at some Fermi level by over 0.1 eV in 11, in r²SCAN's first supercell. The median of those falls was 0.4 eV (17% of the gap), and the largest 1.9 eV. Counting unstable charges too, 27 of 424 states fell by over 0.1 eV. This record's values include no such further random structures.", "To scale any error here, 0.1 eV is 4.3% of this crystal's gap in HSE06. The tests and other runs of ours that the methods' notes cite mostly used earlier builds of the programs."], "on r²SCAN": ["Aligned by the mean electrostatic potential, HSE06's valence-band top lies 0.29 eV below r²SCAN's, and its conduction-band bottom 0.08 eV above r²SCAN's, whose gap is 1.94 eV with the supercell's settings. Unless it is said below, a deep level stays put while those edges move, so its depth changes by that edge's shift.", "With r²SCAN, VASP also relaxed the states that are stable or nearly so in a larger supercell, of 96 atoms whose images lie 13.4 Å apart, and corrected them likewise. That changed their energies by 0.00 eV at +1 and +0.02 eV at 0. The results include those changes, while the structures are the first cell's. Any other charge takes the change of the nearest one that was repeated. Counting from the valence-band top, the first cell alone gave (+1/0) shallow, about 0.15 eV from the conduction-band bottom by a hydrogen-like model.", "The level (+1/0) is shallow: no deeper state of its electron was found by a search that began in PBEsol, and a hydrogen-like model with a calculated band mass of 1.1 free-electron masses binds it by roughly 0.15 eV.", "At a charge of +1, it has 4 P at 2.36 Å, where Al had 4 P at 2.37 Å.", "These energies put the crystal 3 meV per atom above its competing phases of other formulas, which is within the functional's error, so it is taken as level with them, which narrows the chemical potentials' range or fixes them.", "With the Fermi level at the valence-band top, the formation energy is 3.66 eV at a charge of −1, 6.64 eV at −2 and 9.88 eV at −3. By these runs those charges are never stable, and in a larger cell the defect may not keep them.", "With the Fermi level less than 1.17 eV above the valence-band top its energy is below zero, so it would form until it had pushed the Fermi level back.", "The chemical potentials rest on energies at 0 K in r²SCAN, by our DFT code, of the elements, the host and any competing phases, each relaxed within its symmetry and searched for lower magnetic states in small cells. Those phases were picked from lists of known and predicted crystals by earlier calculations and learned potentials' estimates, so one may have been missed. Unmeasured cells that seem to be only the host with a little of the guest weren't counted.", "The formation energy depends only on the difference between the two chemical potentials, and other pairs may give the same."], "on HSE06": ["Our DFT code then relaxed the perfect cell and six of the defect's structures in HSE06, on the same lattice. The perfect cell's atoms hardly moved. The valence-band top and the gap of 2.31 eV are HSE06's by our DFT code for the crystal's own cell, whose atoms were relaxed likewise, but on a k-mesh and with its symmetry kept. That hardly changed the gap.", "At each structure's end our DFT code searched for a lower electronic state, with the net spin free. The atoms were held in that search, so it can miss a state that is lower only once they have moved. For the states that count it found none more than 0.03 eV lower.", "With r²SCAN, VASP also relaxed the states that are stable or nearly so in a larger supercell, of 96 atoms whose images lie 13.4 Å apart, and corrected them likewise. That changed their energies by 0.00 eV at +1 and +0.02 eV at 0. HSE06 wasn't run in that cell, and its energies at those charges are given the same changes. Any other charge takes the change of the nearest one that was repeated.", "As the Fermi level rises through the gap, the defect's charge goes from +1 to 0. (+1/0) is shallow: no deeper state of its electron was found, and a hydrogen-like model with a calculated band mass of 1.1 free-electron masses binds it by roughly 0.15 eV. No negative state was found to be stable in the gap (though the crossing (+1/−1) lies only 0.08 eV inside the conduction band).", "Counting from the valence-band top, the study from r²SCAN's energies, in the same gap, has (+1/0) shallow, about 0.15 eV from the conduction-band bottom by a hydrogen-like model.", "At a charge of +1, it has 4 P at 2.35 Å, where Al had 4 P at 2.37 Å.", "In HSE06 some of the charge is in a band at a charge of −2 and −3, so those are left out.", "The defect's own relaxation in HSE06 gained 0.00 eV at +1, 0.00 eV at 0 and 0.00 eV at −1.", "A shallow level's depth isn't the hybrid's own, since the model takes the mass and permittivity that the study in r²SCAN used."], "on DD-RSH-CAM": ["Our DFT code then relaxed the perfect cell and six of the defect's structures in DD-RSH-CAM, on the same lattice. The perfect cell's atoms moved by up to 0.01 Å, which gained 0.01 eV, and the defect's structures were given the same moves beforehand. The valence-band top and the gap of 2.46 eV are DD-RSH-CAM's by our DFT code for the crystal's own cell, whose atoms were relaxed likewise, but on a k-mesh and with its symmetry kept. That widened the gap by 0.01 eV. DD-RSH-CAM's share of exact exchange falls from 100% at short range to 13% at long range, which is the inverse of the crystal's electronic permittivity, and is half way between at 0.4 Å.", "At each structure's end our DFT code searched for a lower electronic state, with the net spin free. The atoms were held in that search, so it can miss a state that is lower only once they have moved. For the states that count it found none more than 0.03 eV lower.", "With r²SCAN, VASP also relaxed the states that are stable or nearly so in a larger supercell, of 96 atoms whose images lie 13.4 Å apart, and corrected them likewise. That changed their energies by 0.00 eV at +1 and +0.02 eV at 0. DD-RSH-CAM wasn't run in that cell, and its energies at those charges are given the same changes. Any other charge takes the change of the nearest one that was repeated.", "As the Fermi level rises through the gap, the defect's charge goes from +1 to 0. (+1/0) is shallow: no deeper state of its electron was found, and a hydrogen-like model with a calculated band mass of 1.1 free-electron masses binds it by roughly 0.15 eV. No negative state was found to be stable in the gap (though the crossing (+1/−1) lies only 0.01 eV inside the conduction band).", "Counting from the valence-band top, the study from r²SCAN's energies, in HSE06's gap of 2.3 eV, has (+1/0) shallow, about 0.15 eV from the conduction-band bottom by a hydrogen-like model.", "At a charge of +1, it has 4 P at 2.36 Å, where Al had 4 P at 2.37 Å.", "In DD-RSH-CAM some of the charge is in a band at a charge of −2 and −3, so those are left out.", "The defect's own relaxation in DD-RSH-CAM gained 0.00 eV at +1, 0.00 eV at 0 and 0.01 eV at −1.", "A shallow level's depth isn't the hybrid's own, since the model takes the mass and permittivity that the study in r²SCAN used."]}, "run_times": ["HSE06 single point, with a search for lower states, in our DFT code (48 atoms): 61 s on 8 vCPUs (AMD EPYC).", "HSE06 relaxation, with a search for lower states, in our DFT code, 7 runs (48 atoms): 26 to 666 s each on 8 vCPUs (AMD EPYC, Intel Xeon).", "HSE06 band edges of the host in our DFT code (8 atoms): 6 s on 16 vCPUs (AMD EPYC).", "HSE06 relaxation of the host's own cell in our DFT code (8 atoms): 13 s on 8 vCPUs (AMD EPYC).", "HSE06 band edges of the host in our DFT code (8 atoms): 11 s on 8 vCPUs (AMD EPYC).", "DD-RSH-CAM single point, with a search for lower states, in our DFT code (48 atoms): 70 s on 8 vCPUs (AMD EPYC).", "DD-RSH-CAM relaxation, with a search for lower states, in our DFT code, 7 runs (48 atoms): 40 to 1,585 s each on 8 vCPUs (AMD EPYC, Intel Xeon).", "DD-RSH-CAM band edges of the host in our DFT code (8 atoms): 5 s on 16 vCPUs (AMD EPYC).", "DD-RSH-CAM relaxation of the host's own cell in our DFT code (8 atoms): 17 s on 8 vCPUs (AMD EPYC).", "DD-RSH-CAM band edges of the host in our DFT code (8 atoms): 25 s on 8 vCPUs (Intel Xeon).", "HSE06 single point of a reference in our DFT code, 2 runs (1 to 2 atoms): 11 to 16 s each on 8 vCPUs (AMD EPYC).", "r²SCAN single point, with a search for lower states, in our DFT code, 2 runs (48 atoms): 26 to 41 s each on 8 vCPUs (AMD EPYC, Intel Xeon).", "r²SCAN single point of a reference in our DFT code, 2 runs (1 to 2 atoms): 4 to 7 s each on 8 vCPUs (AMD EPYC, Intel Xeon)."]}